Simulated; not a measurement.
{"formula": "RbAgTe", "space_group": "Pmma", "property": "Bader charges", "method": {"name": "r²SCAN+rVV10, with Bader's analysis of the density", "program": "our DFT code", "known_error": "In our tests on over 100 crystals, our DFT code's and VASP's mean charges of an element differed by 0.01 e in the median, and by about 0.3 e at most, in perchlorates, where our DFT code's match a calculation with all the electrons."}, "notes": ["A Bader charge is not an oxidation state: in a salt it's usually smaller, and in an alloy it also counts how the atoms share the space.", "Our own script averages the atoms' charges, and gives any maximum of the density on a bond between two like atoms of a non-metal or metalloid to those atoms.", "The values leave out spin–orbit coupling.", "The remaining notes are on the crystal's structure and ground state.", "r²SCAN+rVV10 puts Cu's and Ag's filled d levels too high, so such a compound's gap is typically 0.6 to 1.1 eV too narrow, and can close."], "caution": "The crystal's structure or ground state is in some doubt; see the notes after the results.", "structure": {"cell": {"a": 5.733, "b": 4.947, "c": 7.642}, "sites": [["Rb", "2e", 0.25, 0, 0.3156], ["Ag", "2b", 0, 0.5, 0], ["Te", "2f", 0.25, 0.5, 0.708]], "relaxed_in": "r²SCAN+rVV10", "starting_structure": "a calculated one, made by putting other elements into a structure from the Materials Project or the Crystallography Open Database and relaxing it with the learned potential PET-OMat"}, "values": {"mean_charges_e": {"Rb": 0.79, "Ag": -0.05, "Te": -0.74}, "mean_basin_volumes_Å3": {"Rb": 29.6, "Ag": 29.9, "Te": 48.9}}, "ground_state": {"method": "r²SCAN+rVV10", "program": "our DFT code", "energy_above_hull_meV_per_atom": 66, "magnetic_order": "none"}, "notes_on_the_results": {"notes": ["The remaining notes are on the crystal's structure and ground state.", "The crystal lies 66 meV per atom above another structure of this formula, one from OQMD in space group P6_3/mmc."]}, "run_times": {"this_property": ["Our DFT code, r²SCAN+rVV10 single point with Bader charges (6 atoms, 180 k-points): 25 s on 4 vCPUs (Intel Xeon)."]}}